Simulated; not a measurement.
{"formula": "Ti2ZnGa3", "space_group": "Cmmm", "property": "electric field gradients and quadrupole couplings", "method": {"name": "r²SCAN", "program": "dft", "known_error": "In our tests on 74 crystals, 83 quadrupole couplings of various elements lay typically 10% from the measured ones, and within 25% four times in five, though small ones can be far off."}, "notes": ["The gradients are for atoms at rest. Vzz is the tensor's principal value of largest size. A coupling is the size of eQVzz/h, for the isotope's tabulated quadrupole moment Q (Stone, IAEA, INDC(NDS)-0833, 2021). A site's number counts its element's sites in the structure's order."], "caution": "Some of these results are doubtful; see the notes after them.", "structure": {"cell": {"a": 3.792, "b": 12.101, "c": 3.967}, "sites": [["Ti", "4i", 0, 0.3421, 0], ["Zn", "2c", 0.5, 0, 0.5], ["Ga", "2a", 0, 0, 0], ["Ga", "4j", 0, 0.1731, 0.5]], "relaxed_in": "r²SCAN", "starting_structure": "a calculated one from the Alexandria database"}, "values": {"sites": {"Ti": {"Vzz_1e21_V_per_m2": 2.22, "asymmetry": 0.52, "isotope": "49Ti", "quadrupole_coupling_size_MHz": 13.3, "highest_NQR_line_MHz": 2.77}, "Zn": {"Vzz_1e21_V_per_m2": 4.1, "asymmetry": 0.27, "isotope": "67Zn", "quadrupole_coupling_size_MHz": 12.1, "highest_NQR_line_MHz": 3.58}, "Ga1": {"Vzz_1e21_V_per_m2": 8.83, "asymmetry": 0.69, "Vzz_axis": "along c", "isotope": "69Ga", "quadrupole_coupling_size_MHz": 36.5, "highest_NQR_line_MHz": 19.7}, "Ga2": {"Vzz_1e21_V_per_m2": 6.91, "asymmetry": 0.88, "Vzz_axis": "along b", "isotope": "69Ga", "quadrupole_coupling_size_MHz": 28.6, "highest_NQR_line_MHz": 16.0}}}, "ground_state": {"method": "r²SCAN", "program": "dft", "energy_above_hull_meV_per_atom": 0, "magnetic_order": "none"}, "notes_on_the_results": {"notes": ["By Löwdin's projections, Ga1's p orbital along the axis of Vzz holds 0.76 electrons, and the two across it 0.91 each on average; Ga2's p orbital along the axis of Vzz holds 0.76 electrons, and the two across it 0.90 each on average. These counts move charge from anions to cations, so they compare only between sites with like neighbours, and to about 0.03 electron. In our tests an imbalance of under 0.2 electron followed the gradient poorly.", "At Ti and Zn, a coarser mesh of k-points may change the gradient by up to a quarter, or by 0.04 × 10²¹ V/m² where it is small.", "Where the asymmetry is near 1, Vzz's sign and axis say little."]}, "run_times": {"this_property": ["r²SCAN single point with electric field gradients (6 atoms, 4,500 k-points): 18 s on 16 vCPUs (AMD EPYC).", "r²SCAN single point with electric field gradients (6 atoms, 2,112 k-points): 33 s on 4 vCPUs (AMD EPYC).", "r²SCAN single point (6 atoms, 972 k-points): 23 s on 4 vCPUs (AMD EPYC).", "Together these used 8.5 vCPU-minutes."]}}